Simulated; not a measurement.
{"formula": "La3Se5", "space_group": "P6_3/mcm", "property": "band gap", "method": {"name": "HSE06, without phonons or spin–orbit coupling", "program": "dft", "known_error": "In our tests HSE06 closed several narrow gaps, of up to 0.3 eV, and an optical one of 0.75 eV. A zero can also be false where the real crystal has a lower symmetry."}, "notes": ["The calculation keeps the crystal's symmetry, so it could miss a gap that needs orbitals or charges to order, or atoms to pair."], "values": {"band_gap_eV": 0.0}, "structure": {"cell": {"a": 9.07, "c": 5.99}, "sites": [["La", "6g", 0.3648, 0, 0.25], ["Se", "4d", "1/3", "2/3", 0], ["Se", "6g", 0.722, 0, 0.25]], "relaxed_in": "r²SCAN+rVV10", "starting_structure": "a calculated one from the Alexandria database"}, "ground_state": {"method": "r²SCAN+rVV10", "program": "dft", "energy_above_hull_meV_per_atom": 44, "band_gap_eV": 0.0, "magnetic_order": "none"}, "run_times": {"this_property": ["HSE06 single point with band energies (16 atoms, 45 k-points, bands at 5 k-points): 5.7 min on 16 vCPUs (AMD EPYC)."]}}